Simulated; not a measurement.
{"formula": "Tl2MgRh3F12", "space_group": "R-3m", "property": "electric field gradients and quadrupole couplings", "method": {"name": "r²SCAN", "program": "dft", "known_error": "In our tests on 74 crystals, none a known magnet or with a U, 83 quadrupole couplings lay typically 10% from the measured ones, but small ones can be far off, and in four salts with nearly degenerate d orbitals Fe's Mössbauer splittings were mostly 1.6 to 3 times too large."}, "notes": ["The gradients are for atoms at rest. Vzz is the tensor's principal value of largest size. A coupling is the size of eQVzz/h, for the isotope's tabulated quadrupole moment Q (Stone, IAEA, INDC(NDS)-0833, 2021). A site's number counts its element's sites in the structure's order.", "Spin–orbit coupling is left out, which can move the gradients at and beside Tl. In our tests it moved some heavy elements' by next to nothing, and Bi's in Bi₂Se₃ by over half.", "We haven't compared a gradient at Tl with measurement, so the known error doesn't cover it.", "The gradients are those of the magnetic state, whose order, uneven filling of the orbitals or slight distortion can give a site a gradient or an asymmetry that the structure's symmetry forbids. Where it makes a site's atoms differ, the largest is given. An NQR line leaves out the hyperfine field of that order, which would split it.", "The remaining notes are on the crystal's structure and ground state.", "Without a U, r²SCAN can turn an insulating oxide or halide with moments into a metal.", "r²SCAN can give a metal moments that are too large, or that the real one lacks, and can choose the wrong order."], "caution": "Some of these results are doubtful; see the notes after them.", "values": {"sites": {"Tl": {"Vzz_1e21_V_per_m2": -0.75, "asymmetry": 0.0}, "Mg": {"Vzz_1e21_V_per_m2": 0.28, "asymmetry": 0.0, "Vzz_axis": "along c", "isotope": "25Mg", "quadrupole_coupling_size_MHz": 1.37, "highest_NQR_line_MHz": 0.411}, "Rh": {"Vzz_1e21_V_per_m2": 4.68, "asymmetry": 0.01}, "F1": {"Vzz_1e21_V_per_m2": 13.1, "asymmetry": 0.32}, "F2": {"Vzz_1e21_V_per_m2": 15.3, "asymmetry": 0.51}}}, "structure": {"cell": {"a": 7.424, "c": 17.914}, "sites": [["Tl", "6c", 0, 0, 0.3391], ["Mg", "3a", 0, 0, 0], ["Rh", "9d", 0.5, 0, 0.5], ["F", "18h", 0.1286, 0.8714, 0.9406], ["F", "18h", 0.1296, 0.8704, 0.1991]], "relaxed_in": "r²SCAN", "starting_structure": "a calculated one from the Alexandria database"}, "ground_state": {"method": "r²SCAN", "program": "dft", "energy_above_hull_meV_per_atom": 51, "magnetic_order": "ferromagnetic", "kind_of_order_is_decided_in_this_method": false}, "notes_on_the_results": {"notes": ["At Tl, Rh, F1 and F2, a coarser mesh of k-points may change the gradient by up to a quarter, or by 0.04 × 10²¹ V/m² where it is small.", "The remaining notes are on the crystal's structure and ground state.", "The magnetic order is undecided, since the lowest states are too close to rank with confidence.", "The ground state's Fermi level lies about 0.1 eV above a gap of about 0.9 eV, with 1 electron between them for every 18 atoms."]}, "run_times": {"this_property": ["r²SCAN single point with electric field gradients, 2 runs (18 atoms, spin-polarised): 33 s (7×7×7 k-mesh) and 2.8 min (9×9×9 k-mesh) on 16 vCPUs (Intel Xeon)."]}}